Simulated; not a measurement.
{"formula": "CuNiSbS4", "space_group": "Imma", "property": "band gap", "method": {"name": "HSE06, without phonons or spin–orbit coupling, but for the values that name the coupling", "program": "dft", "known_error": "In our tests on 44 magnetic insulators of 3d metals, HSE06 missed the measured gap, mostly an edge of absorption, by 0.7 eV on average, and was usually too wide."}, "notes": ["Whether the gap is direct is judged in the zone of the magnetic cell, which is twice as large as the crystal's primitive cell and folds its bands.", "HSE06 can open a false gap in a magnetic chalcogenide, pnictide or intermetallic compound of V, Cr, Fe, Co or Ni that is really a metal, or make a real gap far too wide: in one of our tests three times the measured one.", "That is with the moments along c, and is only an estimate, since a magnet's band edges may be other states in the two methods.", "The remaining notes are on the crystal's structure and ground state.", "r²SCAN can choose the wrong magnetic order, or give one to a crystal that really has none."], "caution": "The crystal's structure or ground state is in some doubt; see the notes after the results.", "values": {"band_gap_eV": 0.67, "gap_type": "indirect, but nearly direct", "least_direct_gap_eV": 0.68, "band_gap_with_spin_orbit_eV": 0.67}, "structure": {"cell": {"a": 7.115, "b": 7.276, "c": 10.009}, "sites": [["Cu", "4e", 0, 0.25, 0.6464], ["Ni", "4c", 0.25, 0.25, 0.25], ["Sb", "4a", 0, 0, 0], ["S", "8h", 0, 0.0248, 0.2478], ["S", "8i", 0.2456, 0.25, 0.4927]], "relaxed_in": "r²SCAN", "starting_structure": "a calculated one from the Alexandria database"}, "ground_state": {"method": "r²SCAN", "program": "dft", "energy_above_hull_meV_per_atom": 25, "band_gap_eV": 0.12, "band_gap_with_spin_orbit_eV": 0.12, "magnetic_order": "antiferromagnetic"}, "notes_on_the_results": {"notes": ["Spin–orbit coupling doesn't change the gap in r²SCAN on this structure, and so is taken not to change HSE06's.", "The coupling changes the ground state's gap by at most a third, and on average narrows its direct gaps by under a third of the least one, so the bands are taken not to be inverted by it.", "The remaining notes are on the crystal's structure and ground state.", "The ground state's band edges weren't searched for again with spin–orbit coupling, so its gap with that may be too wide.", "Calculated moments can open a gap as narrow as this crystal's in one that is really a metal, as r²SCAN's do in TaSe₂, though a real gap may also be wider."]}, "run_times": {"this_property": ["HSE06 single point with band energies, 3 runs (28 atoms, 18 k-points, bands at 7 k-points, spin-polarised): 1.8 to 4.0 min each on 32 vCPUs (Intel Xeon), summing to 8.2 min.", "PBEsol+U single point, 6 runs (28 atoms, 4 k-points, spin-polarised): 17 to 25 s each on 4 vCPUs (Intel Xeon), summing to 2.2 min.", "PBEsol+U search for the lowest filling of the orbitals (28 atoms, 4 k-points, spin-polarised, light settings): 28 s on 4 vCPUs (Intel Xeon).", "Together these used 4.6 vCPU-hours."]}}